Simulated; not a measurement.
{"formula": "ZrFeIrAl", "space_group": "F-43m", "property": "piezoelectric response", "method": {"name": "r²SCAN, from the Berry phases and stresses of strained cells, the Born charges and the vibrations at Γ, at 0 K", "program": "our DFT code", "known_error": "In our tests of r²SCAN on three crystals like wurtzite, d₃₃ was 2 to 20% from the measured one, and a soft crystal's coefficients, or those whose electrons' and atoms' parts largely cancel, can be much further off."}, "notes": ["The coefficients are the independent ones of one domain, in Voigt's notation, with x along a and y in the plane of a and b. e is for a held strain, and d for a free crystal. Both change sign in the inverted crystal.", "The values leave out spin–orbit coupling.", "The remaining notes are on the crystal's structure and ground state.", "r²SCAN puts the magnetic metals Cr, Fe and Co too low in energy beside many of their compounds, so one that has been made can seem unstable, most of all where that element is among its competing phases.", "In an intermetallic compound, boride, carbide or silicide of a transition metal, the gap in r²SCAN can be too wide as well as too narrow."], "values": {"largest_longitudinal_e_C_per_m2": 0.54, "largest_longitudinal_d_pC_per_N": 2.2, "largest_shear_d_pC_per_N": 3.9, "size_of_hydrostatic_d_pC_per_N": 0.0, "largest_longitudinal_g_mV_m_per_N": 5.7, "largest_thickness_coupling_k2_percent": 0.2, "largest_shear_thickness_coupling_k2_percent": 0.5, "largest_clamped_film_e31f_C_per_m2": 0.5, "largest_harvesting_figure_GPa": 0.65, "e_C_per_m2": {"e14": -0.47}, "d_pC_per_N": {"d14": -3.9}, "elastic_constants_GPa": {"C11": 357, "C12": 131, "C44": 120}}, "structure": {"cell": {"a": 6.183}, "sites": [["Zr", "4a", 0, 0, 0], ["Fe", "4c", 0.25, 0.25, 0.25], ["Ir", "4d", 0.75, 0.75, 0.75], ["Al", "4b", 0.5, 0.5, 0.5]], "relaxed_in": "r²SCAN", "starting_structure": "a calculated one from the Open Quantum Materials Database"}, "ground_state": {"method": "r²SCAN", "program": "our DFT code", "energy_above_hull_meV_per_atom": 122, "magnetic_order": "none"}, "repeats": [{"of": "piezoelectricity", "report": ["Piezoelectricity: no result. In r²SCAN the least direct gap is only 0.61 eV, and under 1 eV VASP's response needs more k-points than we give it time for."]}], "notes_on_the_results": {"notes": ["The longitudinal e is largest in size along [111], at −0.54 C/m². Of that, −0.10 comes from the electrons with the atoms held, and −0.44 from the atoms' shifts, to which the vibration at 206 cm⁻¹ (47% Ir, 24% Zr and 23% Fe, by kinetic energy) gives −0.60.", "A plate's most nearly longitudinal thickness vibration has a coupling k² of up to 0.2%, with the plate's normal along [111]. Along it, the static permittivity with the cell held is 44.3, and the stiffness against stretching is 367 GPa. A shear thickness vibration's k² is up to 0.5%, with the normal along [110]. Its motion is along (x, y, z) = (0.00, 0.00, 1.00), with an e of 0.47 C/m² in size and a stiffness at zero field of 120 GPa. The static permittivity along that normal is 44.3.", "In a film that its substrate holds in the plane, the transverse coefficient e₃₁,f, which is the charge on its faces for a stretch in the plane, is up to 0.50 C/m² in size, with the film's normal along (x, y, z) = (0.42, 0.42, 0.80). With that normal, e₃₁,f is +0.50 C/m² for a stretch along (x, y, z) = (0.71, −0.71, 0.00), against +0.16 for one across that. Of the +0.50, +0.09 comes from the electrons with the atoms held, and +0.41 from the atoms' shifts, to which the vibration at 206 cm⁻¹ (47% Ir, 24% Zr and 23% Fe, by kinetic energy) gives +0.56. The harvesting figure e₃₁,f²/ε is up to 0.65 GPa, with the normal along (x, y, z) = (0.42, 0.42, 0.80), where the film's relative permittivity is 44.4.", "In size, the largest longitudinal d is 2.2 pC/N, along [111]. The largest voltage coefficient g of a plate with electrodes on its faces, which is d over the free crystal's permittivity, both along its normal, is 5.7 mV m/N, along [111]. The largest shear coefficient of any cut is 3.9 pC/N in size, with the field along [001], and the shear in the plane normal to the field. The crystal isn't polar, so an equal pressure on all sides gives no polarisation."]}, "run_times": {"this_property": ["Our DFT code, r²SCAN DFPT Γ-point phonons, permittivity and Born charges with their ground state (4 atoms, 9×9×9 k-mesh, 12×12×12 k-mesh for the density and further k-points of its own for the field's response): 72 s on 4 vCPUs (Intel Xeon).", "Our DFT code, r²SCAN single point with Berry-phase polarisation, 3 runs (4 atoms, 11×11×11 k-mesh): 12 to 28 s each on 4 vCPUs (Intel Xeon), summing to 67 s.", "Together these used 9.3 vCPU-minutes."]}}